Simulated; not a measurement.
{"formula": "K2AcNpSe4", "space_group": "P2/m", "property": "refractive index and optical absorption", "method": {"name": "r²SCAN+rVV10 by independent particles, moved to HSE06's gap, without excitons, local fields, phonons or spin–orbit coupling", "program": "dft", "known_error": "We have no test on magnets, and in our tests on 54 other crystals with direct gaps over 1.2 eV, it missed the refractive index measured below the gap by 3% on average."}, "notes": ["In a magnet one shift for all transitions is crude, and those within an ion's own shell, which colour many such crystals, are missing. With Np, spin–orbit coupling could lower the edge by anything from almost nothing to about 1.2 eV, and no value from this spectrum is corrected for that. If p, d or f levels of Np form a band edge, spin–orbit coupling mixes them, which can brighten a weak or forbidden transition, though not one that parity forbids, and can shrink the spread between polarisations. r²SCAN+rVV10 misplaces the f levels of Np, so the transitions from or to them are unreliable.", "Spin–orbit coupling, which is left out, splits a partly filled f shell, and may change the gap and this spectrum markedly.", "The onsets share the error of HSE06's gap. We have no test on such magnets, and in our tests on four magnetic dioxides of actinides HSE06 missed the measured gap by 0.3 eV on average.", "The remaining notes are on the crystal's structure and ground state.", "A partly filled 5f shell has several states in r²SCAN, and a calculation can end in one that is up to 0.1 eV per atom above the lowest, with another gap and another ranking of the magnetic orders.", "The ground state's moments on neptunium are the spins alone, without the orbital moments that spin–orbit coupling brings. The real moments on neptunium, and their order, may be quite different, or they may vanish.", "r²SCAN puts the filled 5f levels of neptunium too high and the empty ones too low, so the real gap may be much wider than r²SCAN's.", "With spin–orbit coupling a gap in r²SCAN+rVV10 is usually too narrow, so it needn't be nearer the real one than the gap without.", "r²SCAN+rVV10 can choose the wrong magnetic order, or give one to a crystal that really has none."], "caution": "Some of these results are doubtful; see the notes after them.", "values": {"refractive_index_at_long_wavelengths": 2.25, "electronic_permittivity": 5.06, "refractive_index_at_589_nm": 2.57, "refractive_index_at_589_nm_by_polarisation": {"perpendicular to the ab plane": 2.2, "along a": 2.49, "along b": 2.96}, "birefringence_at_long_wavelengths": 0.231, "birefringence_at_589_nm": 0.768, "abbe_number": null, "onset_of_direct_absorption_at_1_per_μm_eV": 2.1, "onset_above_band_gap_eV": 0.03, "onset_of_direct_absorption_at_10_per_μm_eV": 2.81, "direct_absorption_at_589_nm_per_μm": 1.2, "efficiency_of_an_ideal_solar_cell_0.5_μm_thick_by_direct_absorption_percent": 20.0}, "structure": {"cell": {"a": 7.687, "b": 4.434, "c": 7.969, "beta": 108.7}, "sites": [["K", "1a", 0, 0, 0], ["K", "1e", 0.5, 0.5, 0], ["Ac", "1f", 0, 0.5, 0.5], ["Np", "1g", 0.5, 0, 0.5], ["Se", "2m", 0.2515, 0, 0.7202], ["Se", "2n", 0.273, 0.5, 0.2866]], "relaxed_in": "r²SCAN+rVV10", "starting_structure": "a calculated one from the Alexandria database"}, "ground_state": {"method": "r²SCAN+rVV10", "program": "dft", "energy_above_hull_meV_per_atom": 9, "magnetic_order": "antiferromagnetic", "kind_of_order_is_decided_in_this_method": false}, "notes_on_the_results": {"notes": ["Every transition is moved up by 0.94 eV, which makes the least direct gap 2.09 eV, as in HSE06. The band gap in HSE06 is 2.07 eV, and without phonons nothing is absorbed between the two.", "The transition across r²SCAN+rVV10's least direct gap is weak: its Kane energy 2|p|²/m is 0.63 eV, as a mean over polarisations. The first transition at that point whose mean Kane energy is 1 eV or more lies 1.98 eV higher.", "Some polarisation reaches 1 per μm at 2.09 eV, and at 2.75 eV all of them do, a spread of 0.67 eV. The first polarisation lies along b and the last nearly perpendicular to the ab plane, 90° apart.", "Up to 9 eV, the mean ε₂, smoothed by 0.1 eV, has peaks of 1.0 at 2.4 eV, 1.8 at 2.9 eV, 5.1 at 5.2 eV and 7.4 at 7.5 eV.", "Light of 589 nm lies above the direct gap, so the index there is the real part of a complex one, which we haven't tested and which can change fast with the wavelength. The mean index rises by 0.0223 from 656 to 486 nm, for an Abbe number of 70.6, which doesn't count, since the crystal absorbs at or near those wavelengths.", "Sunlight (AM1.5G) offers 13.1 mA/cm² above the band gap of 2.07 eV, of which a film 500 nm thick on a mirror, with no reflection at its front, absorbs 12.3. With only the radiative loss of a perfect absorber with that gap, a film's efficiency would be 20.0%.", "The remaining notes are on the crystal's structure and ground state.", "The magnetic order is undecided, since the lowest states are too close to rank with confidence.", "The gap depends on the order: in r²SCAN+rVV10 and on the same k-points, another state, with a net moment of 4.0 μB per formula unit, has a gap that is 0.16 eV narrower."]}, "run_times": {"this_property": ["HSE06 single point with band energies, 2 runs (16 atoms, 8 k-points, bands at 2 k-points, spin-polarised): 8.9 to 13 min each on 32 vCPUs (Intel Xeon).", "PBEsol+U single point, 2 runs (16 atoms, 6 k-points, spin-polarised): 45 to 88 s each on 4 vCPUs (Intel Xeon).", "PBEsol+U search for the lowest filling of the orbitals (16 atoms, 6 k-points, spin-polarised, light settings): 3.7 min on 4 vCPUs (Intel Xeon).", "r²SCAN+rVV10 single point with independent-particle optics, 2 runs (16 atoms, 80 k-points, spin-polarised): 12 min (1 k-point for the optics, 75 empty bands) and 45 min (137 empty bands, k·p interpolation between the k-points) on 16 vCPUs (Intel Xeon).", "Together these used 27 vCPU-hours."]}}